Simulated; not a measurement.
{"formula": "BaAl2Si2O8", "space_group": "P-3", "property": "Raman spectrum", "method": {"name": "harmonic modes at Γ, from force constants, Born charges and Raman tensors by perturbation theory in r²SCAN, with Placzek's formula for a powder's areas at 532 nm and 300 K, off resonance", "program": "The DFT code, with our own scripts for the modes, their symmetries and their areas", "known_error": "In our tests on 40 insulators, half of 110 measured Raman lines were met within 1.4%, and nine in ten within 7%; the line of largest area was the one that is measured strongest in 8 of 10 crystals (whose spectra we took from memory), and no efficiency was set against a measured one."}, "notes": ["Strongest means of largest area. Widths aren't calculated, and a narrow line may stand taller.", "Only a few kinds of bond are examined in naming a mode's motion, so it may also stretch others.", "The remaining notes are on the crystal's structure and ground state.", "The gap in r²SCAN is typically 20 to 30% too narrow, by our tests."], "caution": "Some of these results are doubtful; see the notes after them.", "values": {"lines_allowed_by_symmetry": 12, "strongest_line_cm-1": 102, "strongest_line_percent_of_area": 40, "strongest_line_efficiency_1e-9_per_cm_per_sr": 29, "total_efficiency_1e-9_per_cm_per_sr": 73, "lines": [{"frequency_cm-1": 102, "symmetry": "Eg", "area_percent_of_strongest": 100, "kinetic_energy_and_motion": "O 58%, Al 22%, Si 20%"}, {"frequency_cm-1": 186, "symmetry": "Eg", "area_percent_of_strongest": 15, "kinetic_energy_and_motion": "O 86%"}, {"frequency_cm-1": 194, "symmetry": "Ag", "area_percent_of_strongest": 5, "kinetic_energy_and_motion": "O 96%"}, {"frequency_cm-1": 296, "symmetry": "Ag", "area_percent_of_strongest": 7, "kinetic_energy_and_motion": "Si 37%, Al 33%, O 30%"}, {"frequency_cm-1": 389, "symmetry": "Eg", "area_percent_of_strongest": 2, "kinetic_energy_and_motion": "O 82%, Al 15%"}, {"frequency_cm-1": 404, "symmetry": "Ag", "area_percent_of_strongest": 76, "kinetic_energy_and_motion": "O 69%, Al 24%"}, {"frequency_cm-1": 476, "symmetry": "Eg", "area_percent_of_strongest": 5, "kinetic_energy_and_motion": "O 75%"}, {"frequency_cm-1": 678, "symmetry": "Eg", "area_percent_of_strongest": 11, "kinetic_energy_and_motion": "Al 43%, O 32%, Si 25%"}, {"frequency_cm-1": 809, "symmetry": "Ag", "area_percent_of_strongest": 6, "kinetic_energy_and_motion": "Al 39%, O 36%, Si 25%"}, {"frequency_cm-1": 930, "symmetry": "Eg", "area_percent_of_strongest": 7, "kinetic_energy_and_motion": "O 67%, Si 31%; stretches Si–O"}, {"frequency_cm-1": 959, "symmetry": "Ag", "area_percent_of_strongest": 13, "kinetic_energy_and_motion": "O 93%; stretches Si–O"}, {"frequency_cm-1": 1125, "symmetry": "Ag", "area_percent_of_strongest": 3, "kinetic_energy_and_motion": "O 76%, Si 22%; stretches Si–O"}], "optical_modes_by_where_symmetry_allows_them": {"Raman": "6Ag + 6Eg", "infrared": "6Au + 6Eu"}, "mean_electronic_permittivity": 2.49}, "structure": {"cell": {"a": 5.297, "c": 7.826}, "sites": [["Ba", "1a", 0, 0, 0], ["Al", "2d", "1/3", "2/3", 0.2953], ["Si", "2d", "1/3", "2/3", 0.7157], ["O", "2d", "1/3", "2/3", 0.5129], ["O", "6g", 0.0112, 0.4381, 0.7923]], "relaxed_in": "r²SCAN", "starting_structure": "a calculated one from the Materials Project"}, "ground_state": {"method": "r²SCAN", "program": "dft", "energy_above_hull_meV_per_atom": 0, "magnetic_order": "none"}, "notes_on_the_results": {"notes": ["The line at 404 cm⁻¹ is 76% as strong as the strongest, so the calculation's error could make them change places.", "For the three strongest lines, the sites with at least 15% of the kinetic energy are: O2 (54%), Al (22%) and Si (20%) in the Eg line at 102 cm⁻¹; O2 (69%) and Al (24%) in the Ag line at 404 cm⁻¹; O1 (58%) and O2 (29%) in the Eg line at 186 cm⁻¹. An element's sites are numbered in the structure's order.", "Its harmonic spectrum, by frozen waves, has a mode of 19i cm⁻¹ at L, so the crystal may distort at 0 K, and all of this is for the undistorted structure."]}, "run_times": {"this_property": ["r²SCAN DFPT Γ-point phonons, permittivity and Born charges with their ground state (13 atoms, 48 k-points, further k-points of its own for the field's response): 13 s on 16 vCPUs (AMD EPYC).", "r²SCAN DFPT Raman tensors and χ⁽²⁾ with their ground state (13 atoms, 18 k-points, 48-point k-mesh for the density and further k-points of its own for the field's response): 28 s on 16 vCPUs (AMD EPYC).", "Together these used 11 vCPU-minutes."]}}